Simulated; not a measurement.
{"formula": "MgHfGa6", "space_group": "P4/mmm", "property": "optical response and colour of a metal", "method": {"name": "r²SCAN", "program": "dft", "known_error": "In our tests on 21 metals, its reflectance near 633 nm missed the measured one by 4 percentage points in the median, but by 19 to 28 in copper, TiN and AuAl₂, and in an earlier test by 38 in VN."}, "notes": ["The spectrum is that of independent particles, without local fields or spin–orbit coupling. The free electrons' damping isn't calculated, but taken as 0.1 eV. The transitions between bands are smeared by 0.1 eV, and their lifetimes, which would smooth peaks and dips, are left out.", "A reflectance is a flat surface's at normal incidence, and the colour is that of its mirror reflection in daylight. They and ε are means over polarisations. The film is free-standing and has that mean ε, and the sunlight is AM1.5G. The sphere is far smaller than the wavelength, and a value for a range is a mean over photon energy.", "The lowest plasmon is taken as the first energy at which ε₁ rises through zero with an ε₂ under 2, or under 5 if that zero is sharp. The strongest peak of energy loss can lie far higher. Over 8 eV ε₁ often grazes zero, so the plasmon can be many eV wide, and another zero could have counted. Its energy hasn't been tested against measurement."], "structure": {"cell": {"a": 5.835, "c": 3.999}, "sites": [["Mg", "1a", 0, 0, 0], ["Hf", "1c", 0.5, 0.5, 0], ["Ga", "2f", 0, 0.5, 0], ["Ga", "4k", 0.2471, 0.2471, 0.5]], "relaxed_in": "r²SCAN", "starting_structure": "a calculated one from the Alexandria database"}, "values": {"unscreened_plasma_energy_of_free_electrons_eV": 6.25, "least_unscreened_plasma_energy_over_polarisations_eV": 6.18, "polarisation_of_plasmon_and_onset": "none, as they are those of the mean ε", "lowest_plasmon_eV": 14.45, "interband_onset_eV": null, "reflectance_percent": {"450 nm": 70, "550 nm": 73, "633 nm": 74, "650 nm": 74}, "permittivity_at_633_nm": {"ε1": -21, "ε2": 33}, "interband_ε2": {"0.5 eV": 122, "0.75 eV": 93, "1 eV": 78, "1.25 eV": 63, "1.5 eV": 50, "2 eV": 32, "3 eV": 17, "5 eV": 7.2}, "plasmonic_quality_−ε1/ε2_at_633_nm": 0.65, "colour_CIELAB": {"L*": 89, "a*": -1, "b*": 3, "C*": 3}, "sunlight_absorbed_by_an_opaque_piece_percent": 24, "daylight_through_a_10_nm_film_percent": 12, "width_of_hyperbolic_range_eV": 0.0, "absorption_of_a_small_sphere_in_water_um2_per_um3": {"400 to 700 nm": 8.9, "700 to 1350 nm": 2.2}, "mean_interband_ε2_from_800_to_2500_nm": 79}, "ground_state": {"method": "r²SCAN", "program": "dft", "energy_above_hull_meV_per_atom": 74, "magnetic_order": "none"}, "notes_on_the_results": {"notes": ["The free electrons' plasma energy is 6.25 eV (6.2 across c and 6.4 along c). With the transitions between bands, the lowest plasmon lies at 14.45 eV, where the mean ε₁ rises through zero and ε₂, with the free electrons' part, is 0.19.", "The mean ε₂ of the transitions between bands is already over 1 at 0.3 eV, the lowest energy that is looked at, so no onset is given. A clear window, in which it stays under 1 just above the plasmon, is looked for only where the plasmon lies under 5 eV.", "At 633 nm, by axis, ε is −27 + 34i across c and −11 + 30i along c. Depending on the polarisation, it reflects 77% across c and 67% along c, a contrast of 10 points.", "The absorption of a small sphere of it in water has no strong, clear peak between 0.5 and 5 eV, but rises to 44 μm² per μm³ by 5 eV. The sphere's plasmon needs ε₁ near −3.5 and a small ε₂."]}, "run_times": {"this_property": ["r²SCAN single point with independent-particle optics (8 atoms, 432 k-points, 104 bands, k·p interpolation between the k-points): 70 s on 4 vCPUs (AMD EPYC)."]}}